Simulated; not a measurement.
{"formula": "NaOsCl6", "space_group": "P4_2/m", "property": "orbital make-up of the electronic states", "method": {"name": "r²SCAN+rVV10, with Löwdin's projections of the states", "program": "our DFT code", "known_error": "In our tests on 61 crystals, our DFT code and VASP agreed within 0.05 eV on a centre and 1 point on a share nine times in ten, but another choice of orbitals often changes a share by 10 to 60% of itself, and typically moves a centre by 0.1 eV, or by 0.3 for an early metal's d and 0.7 for a metal's p."}, "notes": ["Our DFT code projects the states on free atoms' orbitals, made orthogonal by Löwdin's method, and our own script averages over energy, so counts and shares are approximate.", "A shell's centre is the mean energy of the middle 80% of its filled states, over all its element's atoms, and its marks are the means around their 10% and 90% points. Its count includes its share of the bonds, so a formally empty shell has one too.", "Energies are from the valence-band top, and states are counted down to −12 eV, or −17 for Cl 3p. A shell may have gaps between its marks, so its centre is a mean and needn't be a level. Weight in a distant band can pull a mark far out, and the centre too.", "The shares of the highest filled and the lowest empty state are means over any states that are degenerate with them. Those within 0.3 eV can differ, since a flatter band nearby can outweigh that state.", "The rest of the states lies in shells that aren't named, such as most elements' outer s, or in no orbital, as between the atoms. Most metals' empty p shells aren't projected on, so their neighbours' counts and shares take in part of that weight.", "These states are calculated without spin–orbit coupling, which would split Os 5d.", "The remaining notes are on the crystal's structure and ground state.", "Without a U, the gap in r²SCAN+rVV10 of a compound with moments on an open d shell can be several times too narrow.", "With spin–orbit coupling a gap in r²SCAN+rVV10 is usually too narrow, so it needn't be nearer the real one than the gap without.", "The magnetic orders were compared without spin–orbit coupling, which is strong on Os, and can change which is lowest.", "r²SCAN+rVV10 can choose the wrong magnetic order, or give one to a crystal that really has none."], "caution": "The crystal's structure or ground state is in some doubt; see the notes after the results.", "values": {"filled_shells": {"Os 5d": {"electrons_per_atom": 5.7, "centre_eV": -3.63, "lower_mark_eV": -4.9, "upper_mark_eV": -0.2}, "Cl 3p": {"electrons_per_atom": 5.3, "centre_eV": -2.01, "lower_mark_eV": -4.5, "upper_mark_eV": -0.5}}, "shares_within_0.3_eV_of_the_valence_band_top_percent": {"Cl 3p": 66, "Os 5d": 33, "the rest": 1}, "shares_within_0.3_eV_of_the_conduction_band_bottom_percent": {"Os 5d": 62, "Cl 3p": 35, "the rest": 2}, "shares_of_the_highest_filled_state_percent": {"Cl 3p": 67, "Os 5d": 32, "the rest": 1}, "shares_of_the_lowest_empty_state_percent": {"Os 5d": 65, "Cl 3p": 31, "the rest": 4}}, "structure": {"cell": {"a": 6.149, "c": 10.498}, "sites": [["Na", "2e", 0, 0, 0.25], ["Os", "2c", 0, 0.5, 0], ["Cl", "4j", 0.2133, 0.1908, 0], ["Cl", "8k", 0.2229, 0.6473, 0.1545]], "relaxed_in": "r²SCAN+rVV10", "starting_structure": "a calculated one from the Open Quantum Materials Database"}, "ground_state": {"method": "r²SCAN+rVV10", "program": "our DFT code", "energy_above_hull_meV_per_atom": 0, "magnetic_order": "antiferromagnetic"}, "notes_on_the_results": {"notes": ["The remaining notes are on the crystal's structure and ground state.", "The ground state's band edges weren't searched for again with spin–orbit coupling, so its gap with that may be too wide."]}, "run_times": {"this_property": ["Our DFT code, r²SCAN+rVV10 single point with density of states (32 atoms, 3×3×3 k-mesh, 294-point k-mesh for the density of states, spin-polarised): 2.0 min on 16 vCPUs (AMD EPYC)."]}}